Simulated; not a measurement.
{"material": "amorphous Zr₀.₇Al₀.₃O₁.₁₃N₀.₄₈ on 4H-SiC", "family": "amorphous insulators on GaN and silicon carbide", "design": {"channel": "4H-SiC", "host": "Zr", "guest": "Al", "share": 0.3, "nitrogen": 0.3}, "what": "band alignment of amorphous Zr₀.₇Al₀.₃O₁.₁₃N₀.₄₈ on 4H-SiC(0001)", "method": "The line-up is the mean of 10 stacks in r²SCAN, and the insulator's edges are the median of 6 vibrating cells in dielectric-dependent PBE0. All were quenched with the learned potential PET-MAD. The channel's edges are HSE06's, with spin–orbit coupling. The code is our DFT code, but for the channel's lattice and spin–orbit shift and the permittivity, which are VASP's. The interfaces are abrupt, with no interlayer. A stack has a gap if r²SCAN gives it over 0.3 eV at its one k-point. The others are averaged in, and the barriers are unsound if they are the majority. The optical permittivity is from r²SCAN in VASP.", "check_against_measurements": {"summary": "Barriers for holes were compared with 18 photoemission values from three groups, mostly of simple oxides on GaN. A change of insulator within one group's values was 0.63 eV off, against 1.03 eV for predicting no change, but among the metal oxides alone it was hardly better than predicting no change. Barriers for electrons failed the same check (1.6 eV off, no better than no change), and oxynitrides, the interface's own dipole and the other properties are unchecked.", "properties": {"barrier for holes": {"bar": "missed, with an error in a change of 0.63 eV, where 0.5 was allowed and predicting no change gives 1.03", "least_change_taken_as_resolved": "0.65 eV"}}, "failed": {"barrier for electrons": "an error in a change of 1.63 eV, against a bar of 0.50 and 1.60 for predicting no change"}}, "known_limit": "Against 12 measured cases on GaN and SiC, ten of this method's conduction edges were within about 0.8 eV, as often high as low. MgO's was about 3 eV too low, and that of an oxide of Al and Ti 1.5 eV too high. So a change in the barrier for electrons between insulators was no better than predicting none.", "caveats": ["By our own rule, a cell is partly crystallised if its cations' strongest Bragg peak is over half a perfect crystal's. Glassy ones have 0.15 to 0.4 of it, and some lie between.", "The hybrid's gaps of these glasses can miss those of real films by about 2 eV either way. Silica's is 9.9 eV against a measured 8.9 (Afanas'ev and Stesmans, 2000), and MgO's barriers on GaN are 2.3 eV for holes and 0.1 for electrons, against a measured 1.2 and 2.8 (Supardan and colleagues, 2019)."], "percent_of_stacks_with_a_gap": 100.0, "channel_gap_ev": 3.137, "values": {"electron_barrier_ev": -0.128, "hole_barrier_ev": 1.19, "insulator_gap_ev": 4.198, "density_g_cm3": 4.725, "optical_permittivity": 4.906}, "standard_errors_of_sampling": {"electron_barrier_ev": 0.078, "hole_barrier_ev": 0.081, "insulator_gap_ev": 0.085, "density_g_cm3": 0.062, "optical_permittivity": 0.059}, "partly_crystallised_but_counted_with_the_rest": {"stacks": "0 of 10", "cells_of_the_glass": "0 of 6"}, "definitions": "The barrier for holes is the channel's valence edge less the insulator's, and that for electrons is the insulator's conduction edge less the channel's. By our own rule, the glass's valence edge passes over one filled level for every 20 anions, which in oxides usually puts it 0.2 to 0.7 eV under the highest, and with nitrogen can put it further. Its conduction edge passes over up to as many empty levels that are spread over fewer than ten atoms.", "run_times": ["r²SCAN and HSE06 on the channel's crystal in our DFT code (8 atoms): 8 s on 16 vCPUs (Intel Xeon).", "melt, quench and vibrations of the glass with PET-MAD, 6 runs (107 atoms): 2,215 to 2,311 s each on 4 vCPUs (AMD EPYC).", "r²SCAN relaxation of the glass in our DFT code, 6 runs (107 atoms): 127 to 222 s each on 16 vCPUs (AMD EPYC, Intel Xeon).", "levels of the glass in our DFT code, once with HSE06 and twice with dielectric-dependent PBE0, 6 runs (107 atoms): 188 to 457 s each on 16 vCPUs (AMD EPYC, Intel Xeon).", "melt and quench of the insulator on the channel with PET-MAD, 10 runs (283 atoms): 1,359 to 3,996 s each on 16 vCPUs (AMD EPYC).", "r²SCAN relaxation of the stack in our DFT code, 10 runs (379 atoms): 207 to 467 s each on 16 vCPUs (AMD EPYC, Intel Xeon)."]}